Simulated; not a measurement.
{"formula": "Ti3NSe3", "space_group": "P2_1/m", "property": "orbital make-up of the electronic states", "method": {"name": "r²SCAN, with Löwdin's projections of the states", "program": "our DFT code", "known_error": "In our tests on 61 crystals, our DFT code and VASP agreed within 0.05 eV on a centre and 1 point on a share nine times in ten, but another choice of orbitals often changes a share by 10 to 60% of itself, and typically moves a centre by 0.1 eV, or by 0.3 for an early metal's d and 0.7 for a metal's p."}, "notes": ["Our DFT code projects the states on free atoms' orbitals, made orthogonal by Löwdin's method, and our own script averages over energy, so counts and shares are approximate.", "A shell's centre is the mean energy of the middle 80% of its filled states, over all its element's atoms, and its marks are the means around their 10% and 90% points. Its count includes its share of the bonds, so a formally empty shell has one too.", "What a shell has below the lowest energy that is counted, as in the 2s bands of N, O and F, is left out, so its count can be short.", "Energies are from the Fermi level, and states are counted down to −12 eV. A shell may have gaps between its marks, so its centre is a mean and needn't be a level. Weight in a distant band can pull a mark far out, and the centre too.", "Densities of states are of both spins, and are converged to about 5%, except beside narrow peaks and in dips. Those at the Fermi level are averaged over about 0.1 eV, so beside a steep edge they take in its tail.", "The rest of the states lies in shells that aren't named, such as most elements' outer s, or in no orbital, as between the atoms. Most metals' empty p shells aren't projected on, so their neighbours' counts and shares take in part of that weight.", "These states are calculated without spin–orbit coupling, which would split Se 4p."], "caution": "The crystal's structure or ground state is in some doubt; see the notes after the results.", "structure": {"cell": {"a": 7.05, "b": 3.396, "c": 10.026, "beta": 91.29}, "sites": [["Ti", "2e", 0.088, 0.25, 0.3993], ["Ti", "2e", 0.1151, 0.25, 0.8166], ["Ti", "2e", 0.6971, 0.25, 0.385], ["N", "2e", 0.1157, 0.25, 0.6128], ["Se", "2e", 0.1325, 0.25, 0.1354], ["Se", "2e", 0.6261, 0.25, 0.6248], ["Se", "2e", 0.6311, 0.25, 0.1374]], "relaxed_in": "r²SCAN", "starting_structure": "a calculated one from the Alexandria database"}, "values": {"filled_shells": {"Ti 3d": {"electrons_per_atom": 2.6, "centre_eV": -2.79, "lower_mark_eV": -5.7, "upper_mark_eV": -0.5}, "N 2p": {"electrons_per_atom": 4.2, "centre_eV": -5.51, "lower_mark_eV": -6.5, "upper_mark_eV": -4.2}, "Se 4p": {"electrons_per_atom": 4.5, "centre_eV": -3.42, "lower_mark_eV": -5.4, "upper_mark_eV": -1.5}}, "states_at_the_fermi_level_per_eV_per_atom": 0.36, "mean_states_per_eV_per_atom_in_ranges_from_the_fermi_level": {"−1.5 to 0 eV": 0.37, "−0.3 to 0 eV": 0.23, "0 to 0.3 eV": 0.48, "0 to 1.5 eV": 0.76}, "shares_at_the_fermi_level_percent": {"Ti 3d": 85, "Se 4p": 9, "N 2p": 2, "the rest": 4}, "states_at_the_fermi_level_per_eV_per_atom_of_its_element": {"Ti 3d": 0.72, "N 2p": 0.044, "Se 4p": 0.079}}, "ground_state": {"method": "r²SCAN", "program": "our DFT code", "energy_above_hull_meV_per_atom": 107, "magnetic_order": "antiferromagnetic", "kind_of_order_is_decided_in_this_method": false}, "notes_on_the_results": {"notes": ["Within 1.5 eV of the Fermi level the density of states, per eV and atom and averaged over about 0.1 eV, is highest (1.32) at the upper end of that range. Within 1.5 eV of the Fermi level it is lowest (0.18) at −0.25 eV.", "The remaining notes are on the crystal's structure and ground state.", "The magnetic order is undecided, since the lowest states are too close to rank with confidence. DFT often gives a metal weak moments that the real one lacks, so this one's may not be real."]}, "run_times": {"this_property": ["Our DFT code, r²SCAN single point with density of states (28 atoms, 120 k-points, 770-point k-mesh for the density of states, spin-polarised): 7.3 min on 16 vCPUs (Intel Xeon)."]}}